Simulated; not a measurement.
{"formula": "Fe4NiIr2", "space_group": "C2/c", "property": "band gap", "method": {"name": "HSE06, without phonons or spin–orbit coupling", "program": "dft", "known_error": "In our tests HSE06 closed several narrow gaps, of up to 0.3 eV, and an optical one of 0.75 eV. A zero can also be false where the real crystal has a lower symmetry."}, "notes": ["The remaining notes are on the crystal's structure and ground state.", "r²SCAN puts the magnetic metals Cr, Fe and Co too low in energy beside many of their compounds, so one that has been made can seem unstable, most of all where that element is among its competing phases.", "r²SCAN can give a metal moments that are too large, or that the real one lacks, and can choose the wrong order."], "caution": "The crystal's structure or ground state is in some doubt; see the notes after the results.", "structure": {"cell": {"a": 15.103, "b": 4.619, "c": 5.054, "beta": 92.09}, "sites": [["Fe", "8f", 0.0651, 0.0982, 0.3997], ["Fe", "8f", 0.1371, 0.4099, 0.0307], ["Ni", "4e", 0, 0.5792, 0.25], ["Ir", "8f", 0.2109, 0.0843, 0.6752]], "relaxed_in": "r²SCAN", "starting_structure": "a calculated one from the Alexandria database"}, "values": {"band_gap_eV": 0.0}, "ground_state": {"method": "r²SCAN", "program": "dft", "energy_above_hull_meV_per_atom": 145, "band_gap_eV": 0.0, "band_gap_with_spin_orbit_eV": 0.0, "magnetic_order": "antiferromagnetic", "kind_of_order_is_decided_in_this_method": false}, "notes_on_the_results": {"notes": ["The remaining notes are on the crystal's structure and ground state.", "The magnetic order is undecided, since the lowest states are too close to rank with confidence."]}, "run_times": {"this_property": ["HSE06 single point with band energies (28 atoms, 36 k-points, bands at 15 k-points, spin-polarised): 3.7 min on 32 vCPUs (Intel Xeon).", "HSE06 single point (28 atoms, 36 k-points, spin-polarised): 2.1 min on 16 vCPUs (Intel Xeon).", "Together these used 2.5 vCPU-hours."]}}